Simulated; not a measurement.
{"formula": "AgBO2", "space_group": "Cc", "property": "spontaneous polarisation and its reversal", "method": {"name": "r²SCAN, by the Berry phase along a path from a relaxed non-polar structure, at 0 K", "program": "The DFT code, with our own scripts for that structure, the path, the branch and the barrier", "known_error": "In our tests on 22 ferroelectric phases, the polarisation at 0 K was typically 28% from the one measured at finite temperature and usually too high, by half or more in all five with barriers under 5 meV per atom. At worst it was 6.6 times the measured one in SrBi₂Ta₂O₉ and 3.5 times in Sn₂P₂S₆, or 1.9 and 2.3 times other published values, which we took up only after seeing those misses. No measurement tests the barrier or the field."}, "notes": ["The polarisation by this route is the change from the reference, a non-polar structure halfway to the reversed crystal, on the one branch that the Berry phase follows over 7 points of a path from there to the crystal, which are interpolated and not relaxed. It is the charge that this route carries, and one that moves other atoms, or turns whole molecules, can give another size or the opposite sign.", "The components add as vectors along the cell's oblique axes, and so aren't projections.", "The reference was relaxed with its symmetry held, and is given with its own axes, origin and order of sites.", "The reference is the top of the path. Another route could be easier.", "The ideal field comes from the path's steepest slope of the energy against the polarisation, with the whole crystal turning over at once. Real crystals switch at far lower fields, by moving the walls between domains, if they don't break down first.", "The remaining notes are on the crystal's structure and ground state.", "r²SCAN puts Cu's and Ag's filled d levels too high, so such a compound's gap is typically 0.8 to 1.5 eV too narrow, and can close."], "caution": "Some of these results are doubtful; see the notes after them.", "values": {"spontaneous_polarisation_μC_per_cm2": null, "switching_barrier_upper_bound_meV_per_atom": 69.9, "polar_well_depth_upper_bound_meV_per_atom": 69.9, "ideal_switching_field_upper_bound_MV_per_cm": 170, "polarisation_by_this_route_μC_per_cm2": 7.4, "its_components_along_the_axes_μC_per_cm2": {"a": 1.1, "c": 7.5}, "quanta_between_branches_μC_per_cm2": {"a": 59.8, "c": 61.9}, "shifts_along_the_polarisation_Å": {"Ag": 0.49, "B": -0.11, "O1": -0.4, "O2": 0.4}, "reference_band_gap_eV": 1.34, "reference_energy_above_the_crystal_meV_per_atom": 69.9, "reference_structure": {"space_group": "C2/c", "cell": {"a": 4.17, "b": 12.825, "c": 4.724, "beta": 102.2}, "sites": [["Ag", "4c", 0.25, 0.25, 0], ["B", "4e", 0, 0.0532, 0.25], ["O", "4a", 0, 0, 0], ["O", "4e", 0, 0.159, 0.25]]}}, "structure": {"cell": {"a": 4.263, "b": 12.31, "c": 4.413, "beta": 99.51}, "sites": [["Ag", "4a", 0, 0.2405, 0], ["B", "4a", 0.1445, 0.0493, 0.6115], ["O", "4a", 0.0832, 0.0366, 0.2938], ["O", "4a", 0.2612, 0.1445, 0.7315]], "relaxed_in": "r²SCAN", "starting_structure": "a calculated one from the Open Quantum Materials Database"}, "ground_state": {"method": "r²SCAN", "program": "dft", "energy_above_hull_meV_per_atom": 63, "magnetic_order": "none"}, "notes_on_the_results": {"notes": ["The polarisation is given as this route's and not as the crystal's, since the route carries so little charge for its barrier that a field is unlikely to drive it.", "The shifts of the crystal's sites run from the reference to the crystal, and are measured from the mean of the O atoms. The largest shift in any direction is 0.68 Å, of O.", "The path has a gap at every point that was calculated.", "Another reference, in space group C2/c, lies 660 meV per atom above the crystal. Its unrelaxed path's barrier is 660 meV per atom. By that route the polarisation would be 38.2 μC/cm² along [0.03 0 1], since other atoms end in other places, and so more or less charge is carried across the crystal.", "The search went on to far references, which take a large shear, or a shift of over 1.2 Å for some atom or 0.56 Å as a root mean square, but any that DFT was given couldn't be relaxed, or changed too far as it relaxed.", "Of three far references that were found, DFT was given only the nearest two.", "The remaining notes are on the crystal's structure and ground state.", "Another structure of this formula, one from the Materials Project in space group Pbcn, lies 63 meV per atom below the crystal."]}, "run_times": {"this_property": ["r²SCAN relaxation, 8 runs (8 atoms): from 7 s (96 k-points, 2 steps) to 36 s (80 k-points, 30 steps) on 4 vCPUs, summing to 2.1 min.", "r²SCAN relaxation, 5 runs (8 atoms): from 5 s (324 k-points, 2 steps) to 22 s (90 k-points, 33 steps) on 16 vCPUs (AMD EPYC), summing to 51 s.", "r²SCAN single point, 2 runs (8 atoms): 12 s (320 k-points) and 14 s (480 k-points) on 4 vCPUs (AMD EPYC).", "r²SCAN single point with band energies, 5 runs (8 atoms): from 5 s (108 k-points, bands at 16 k-points) to 13 s (108 k-points, bands at 198 k-points) on 4 vCPUs (AMD EPYC), summing to 44 s.", "r²SCAN single point with Berry-phase polarisation, 11 runs (8 atoms): from 39 s (8×8×8 k-mesh) to 72 s (800 k-points) on 4 vCPUs (AMD EPYC), summing to 11 min.", "r²SCAN single point with Berry-phase polarisation, 3 runs (8 atoms, 800 k-points): 19 to 25 s each on 16 vCPUs (AMD EPYC), summing to 66 s.", "The learned potential PET-OMat, screening of polarisation-switching paths (8 atoms, 3 paths): 24 s on 4 vCPUs (AMD EPYC).", "Together these used 88 vCPU-minutes."]}}